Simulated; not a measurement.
{"formula": "Tl2Hg2PdBr8", "space_group": "C2/m", "property": "relaxed structure and formation energy", "method": {"name": "r²SCAN+rVV10", "program": "our DFT code"}, "notes": ["The values with spin–orbit coupling rest on a further run, with no atom moved. All the others leave it out. In our tests on six compounds, our DFT code and VASP differed by 0.01 eV per atom on average in the coupling's effect on the formation energy.", "The hull is built from a list of measured and predicted phases of these elements, in the same method. Most of those were relaxed by a learned potential and then loosely by DFT, which in a few left the potential's cell as it was.", "In our tests the cohesive energies of 22 transition metals missed by 0.4 eV per atom on average, and a compound carries its elements' errors in proportion.", "Without spin–orbit coupling, which lowers free atoms of Tl, Pb, Bi and Po, the cohesive energy is too high.", "A label such as Br1 counts that element's sites, in the structure's order.", "Our list of phases has no other structure of this formula, so none was compared.", "In our tests on compounds of Rh, Ir, Pd, Pt or Au with oxygen or a halogen, the gap in r²SCAN+rVV10 was typically 30 to 50% narrower than HSE06's, which may itself be too wide."], "values": {"formation_energy_eV_per_atom": -0.66, "energy_above_hull_meV_per_atom": 0, "cohesive_energy_eV_per_atom": 2.39, "band_gap_eV": 1.52, "gap_is_direct": false, "least_direct_gap_eV": 1.54, "density_g_per_cm3": 6.64, "volume_Å3_per_atom": 29.91, "magnetic_order": "none", "formation_energy_with_spin_orbit_eV_per_atom": -0.628, "band_gap_with_spin_orbit_eV": 1.46, "least_direct_gap_with_spin_orbit_eV": 1.49, "dimensions_of_bonding": 3, "is_polar": false, "nearest_neighbours_Å": {"Pd–Br": 2.45, "Hg–Br": 2.47, "Tl–Br": 3.34}, "neighbours": {"Tl": "10 Br at 3.34 to 3.74 Å", "Hg": "5 Br (2 at 2.47 to 2.48 and 3 at 3.17 to 3.22 Å, the nearest two 179° apart) [2 more Br at 3.61 Å]", "Pd": "6 Br (4 at 2.45 and 2 at 3.44 Å) [PdBr₄ square]", "Br1": "2 Hg at 2.48 and 3.17 Å, 1 Pd at 3.44 Å and 2 Tl at 3.74 Å", "Br2": "1 Hg at 2.47 Å and 2 Tl at 3.58 and 3.63 Å", "Br3": "1 Pd at 2.45 Å, 1 Hg at 3.22 Å and 3 Tl (1 at 3.34, 1 at 3.41 and 1 at 3.46 Å)"}, "shortest_distances_of_other_pairs_Å": {"Hg–Pd": 3.81}, "lowest_mixture_of_other_formulas": [{"formula": "TlHgBr3", "space_group": "Pnma", "share_of_atoms": 0.769, "formation_energy_eV_per_atom": -0.725, "structure_is_by_analogy": true}, {"formula": "PdBr2", "space_group": "P2_1/c", "share_of_atoms": 0.231, "formation_energy_eV_per_atom": -0.4, "structure_is_by_analogy": true}], "energy_above_that_mixture_meV_per_atom": -9}, "structure": {"cell": {"a": 11.739, "b": 7.005, "c": 9.933, "beta": 107.81}, "sites": [["Tl", "4i", 0.4005, 0, 0.1661], ["Hg", "4i", 0.1337, 0, 0.4009], ["Pd", "2a", 0, 0, 0], ["Br", "4i", 0.0873, 0, 0.6992], ["Br", "4i", 0.3536, 0, 0.5058], ["Br", "8j", 0.141, 0.2439, 0.1283]], "relaxed_in": "r²SCAN+rVV10", "before_relaxation": {"source": "a calculated one, made by putting other elements into a structure from the Materials Project or the Crystallography Open Database and relaxing it with the learned potential PET-OMat", "space_group": "C2/m", "cell": {"a": 12.12, "b": 7.413, "c": 10.771, "beta": 108.11}, "sites": [["Tl", "4i", 0.3907, 0, 0.1409], ["Hg", "4i", 0.132, 0, 0.3944], ["Pd", "2a", 0, 0, 0], ["Br", "4i", 0.0825, 0, 0.6917], ["Br", "4i", 0.3455, 0, 0.4899], ["Br", "8j", 0.1352, 0.2344, 0.1211]]}}, "notes_on_the_results": {"notes": ["DFT reaches this structure both by itself and after a learned potential has taken the relaxation's first steps. No distortion of lower symmetry was looked for, except any that an order of spins or orbitals brings, so the crystal may be unstable against one.", "Through its 10 Br, Tl shares faces with 1 Tl, 1 Hg and 2 Pd, edges with 3 Tl, 2 Hg and 1 Pd, and corners with 6 Tl and 5 Hg. Through its 5 Br, Hg shares faces with 1 Tl and 1 Pd, edges with 2 Tl and 1 Hg, and corners with 5 Tl and 1 Pd. Through its 6 Br, Pd shares faces with 4 Tl and 2 Hg, edges with 2 Tl, and corners with 2 Hg.", "The crystal's strongest bonds, judged by their lengths, formed layers before its relaxation, and now form a three-dimensional network. A bond that joins them, Tl–Br, has shortened from 3.96 to 3.58 Å.", "The formation energy is relative to hcp Tl, solid Hg, fcc Pd (ferromagnetic in r²SCAN+rVV10, unlike the real metal; the moments lower that metal by about 10 meV per Pd atom) and solid Br₂.", "The relaxed crystal is itself among the listed phases, one from OQMD.", "No moments survive from a start with parallel spins.", "The band gap is indirect, from the zone-boundary point k = (1, 0, −0.5) to a point near k = (0.39, 0.5, −0.29). The least direct gap lies at a point near k = (0.29, 0.5, −0.12). Here k is in the reciprocal axes of the conventional cell."], "on_the_method": {"known_error": "On compounds with a large volume per atom in our tests, it missed measured formation enthalpies by 0.06 eV per atom and volumes by 1.7% on average. Its competing phases and elements may have used any of our builds. Put on one zero, their energies agreed within 0.13 meV per atom in nine of ten, but about one magnetic run in fifty ended in another state."}}, "run_times": {"relaxation_and_ground_state": ["The learned potential PET-MAD, first guess at the structure, which DFT may not use (13 atoms): 12 s on 4 vCPUs (AMD EPYC).", "Our DFT code, r²SCAN+rVV10 single point, 3 runs (13 atoms): from 14 s (18 k-points) to 35 s (24 k-points, spin-polarised) on 4 vCPUs (Intel Xeon), summing to 82 s.", "Our DFT code, r²SCAN+rVV10 relaxation, 4 runs (13 atoms): from 8 s (18 k-points, 2 steps) to 11 s (108 k-points, 2 steps) on 16 vCPUs (Intel Xeon), summing to 37 s.", "Our DFT code, r²SCAN+rVV10 single point with band energies, 3 runs (13 atoms, 24 k-points): from 14 s (bands at 45 k-points) to 16 s (bands at 79 k-points) on 16 vCPUs (Intel Xeon), summing to 46 s.", "Our DFT code, r²SCAN+rVV10+SOC single point with band energies (13 atoms, 18 k-points, bands at 13 k-points): 21 s on 16 vCPUs (Intel Xeon).", "Together these used 34 vCPU-minutes."]}}